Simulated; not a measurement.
{"formula": "RbSc(SeO3)2", "space_group": "P6_3mc", "property": "the gap in a hybrid made for molecules, with unscreened exchange at long range", "method": {"name": "a long-range corrected hybrid, starting from the crystal as relaxed in r²SCAN", "program": "dft", "settings": {"hybrid": "LC-wPBE"}, "run_in": "LC-ωPBE", "as_run": ["The DFT code calculated the crystal as relaxed in r²SCAN, with no atom moved, in LC-ωPBE, which has no exact exchange at short range and 100% at long range, on PBE."], "in_general": "CAM-B3LYP (Yanai et al., 2004) and LC-ωPBE (Vydrov and Scuseria, 2006) lack a crystal's screening. Spin–orbit coupling and zero-point motion are left out. Allowing for those, in our tests CAM-B3LYP's gaps were 1 to 3 eV too wide in semiconductors and main-group oxides, and LC-ωPBE's 4 to 5, reaching 5 and 7 with partly filled d shells. CAM-B3LYP was within about 1 eV in alkali halides and alkaline-earth fluorides. The DFT code gives the levels and the moments. Our own scripts find the band edges, taking levels between the k-mesh's points from a like hybrid of shorter range."}, "notes": ["The DFT code calculated the crystal as relaxed in r²SCAN, with no atom moved, in LC-ωPBE, which has no exact exchange at short range and 100% at long range, on PBE."], "values": {"band_gap_by_LC-ωPBE_in_eV": 11.5}, "structure": {"cell": {"a": 5.622, "c": 12.263}, "sites": [["Rb", "2b", "1/3", "2/3", 0], ["Sc", "2b", "1/3", "2/3", 0.3092], ["Se", "2a", 0, 0, 0.3441], ["Se", "2b", "1/3", "2/3", 0.6527], ["O", "6c", 0.1559, 0.8441, 0.4084], ["O", "6c", 0.4904, 0.5096, 0.7119]], "relaxed_in": "r²SCAN", "starting_structure": "a measured one from the Crystallography Open Database"}, "notes_on_the_results": {"notes": ["Band gap (LC-ωPBE): 11.50 eV, indirect, from a point near k = (0.12, 0, 0) to M. The least direct gap is 11.56 eV, at Γ. r²SCAN's own gap is 4.72 eV, from a point near k = (0.12, 0, 0) to Γ, and its least direct gap is 4.73 eV. Here k is in the reciprocal axes of the conventional cell."]}, "run_times": {"this_calculation": ["LC-ωPBE single point (20 atoms, 32 k-points): 45 s on 16 vCPUs (AMD EPYC).", "The DFT code, double-range-separated hybrid single point with band energies (20 atoms, 32 k-points, bands at 3 k-points): 71 s on 16 vCPUs (AMD EPYC).", "Together these used 31 vCPU-minutes."]}}